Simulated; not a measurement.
{"formula": "YBi2F11", "space_group": "Ibam", "property": "orbital make-up of the electronic states", "method": {"name": "r²SCAN, with Löwdin's projections of the states", "program": "our DFT code", "known_error": "In our tests on 61 crystals, our DFT code and VASP agreed within 0.05 eV on a centre and 1 point on a share nine times in ten, but another choice of orbitals often changes a share by 10 to 60% of itself, and typically moves a centre by 0.1 eV, or by 0.3 for an early metal's d and 0.7 for a metal's p."}, "notes": ["Our DFT code projects the states on free atoms' orbitals, made orthogonal by Löwdin's method, and our own script averages over energy, so counts and shares are approximate.", "A shell's centre is the mean energy of the middle 80% of its filled states, over all its element's atoms, and its marks are the means around their 10% and 90% points. Its count includes its share of the bonds, so a formally empty shell has one too.", "What a shell has below the lowest energy that is counted, as in the 2s bands of N, O and F, is left out, so its count can be short.", "Energies are from the Fermi level, and states are counted down to −12 eV, or −17 for Bi 6s. A shell may have gaps between its marks, so its centre is a mean and needn't be a level. Weight in a distant band can pull a mark far out, and the centre too.", "Densities of states are of both spins, and are converged to about 5%, except beside narrow peaks and in dips. Those at the Fermi level are averaged over about 0.1 eV, so beside a steep edge they take in its tail.", "The rest of the states lies in shells that aren't named, such as most elements' outer s, or in no orbital, as between the atoms. Most metals' empty p shells aren't projected on, so their neighbours' counts and shares take in part of that weight.", "The d shell of Y is wide enough to take in part of the neighbours' states, so its weight in the filled states and at the Fermi level can be too high.", "These states are calculated without spin–orbit coupling, which would split Bi 6p."], "caution": "The crystal's structure or ground state is in some doubt; see the notes after the results.", "values": {"filled_shells": {"Y 4d": {"electrons_per_atom": 0.9, "centre_eV": -3.99, "lower_mark_eV": -5.2, "upper_mark_eV": -2.7}, "Bi 6s": {"electrons_per_atom": 1.4, "centre_eV": -8.15, "lower_mark_eV": -10.4, "upper_mark_eV": -0.5}, "Bi 6p": {"electrons_per_atom": 0.9, "centre_eV": -5.18, "lower_mark_eV": -6.3, "upper_mark_eV": -3.4}, "F 2p": {"electrons_per_atom": 5.6, "centre_eV": -3.26, "lower_mark_eV": -5.3, "upper_mark_eV": -2.2}}, "states_at_the_fermi_level_per_eV_per_atom": 0.062, "mean_states_per_eV_per_atom_in_ranges_from_the_fermi_level": {"−1.5 to 0 eV": 0.095, "−0.3 to 0 eV": 0.077, "0 to 0.3 eV": 0.17, "0 to 1.5 eV": 0.095}, "shares_at_the_fermi_level_percent": {"F 2p": 58, "Bi 6s": 34, "Y 4d": 3, "Bi 6p": 2, "the rest": 3}, "states_at_the_fermi_level_per_eV_per_atom_of_its_element": {"Y 4d": 0.025, "Bi 6s": 0.15, "Bi 6p": 0.009, "F 2p": 0.046}}, "structure": {"cell": {"a": 8.13, "b": 10.205, "c": 10.772}, "sites": [["Y", "4a", 0, 0, 0.25], ["Bi", "8j", 0.1444, 0.3187, 0], ["F", "4d", 0.5, 0, 0], ["F", "8j", 0.1326, 0.7156, 0], ["F", "16k", 0.0985, 0.1777, 0.1432], ["F", "16k", 0.2173, 0.0706, 0.365]], "relaxed_in": "r²SCAN", "starting_structure": "a calculated one from the Alexandria database"}, "ground_state": {"method": "r²SCAN", "program": "our DFT code", "energy_above_hull_meV_per_atom": 58, "magnetic_order": "none"}, "notes_on_the_results": {"notes": ["Within 1.5 eV of the Fermi level the density of states, per eV and atom and averaged over about 0.1 eV, is highest (0.24) at +0.25 eV. It stays above half of that from +0.08 to +0.72 eV. Within 1.5 eV of the Fermi level it is lowest (0.000) at the upper end of that range.", "The remaining notes are on the crystal's structure and ground state.", "The ground state's bands, in r²SCAN, touch or overlap only slightly, and that functional can close a real gap."]}, "run_times": {"this_property": ["Our DFT code, r²SCAN single point with density of states (28 atoms, 6×6×6 k-mesh, 10×10×10 k-mesh for the density of states): 85 s on 16 vCPUs (AMD EPYC)."]}}